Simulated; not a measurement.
{"formula": "Mg2SnGeP4", "space_group": "I-4", "property": "point defect", "of": {"defect": "O on P's site"}, "method": {"name": "HSE06 supercell at one k-point, with the atoms held where r²SCAN left them after a search in PBEsol, and corrected for its size", "program": "VASP 6.6.1, with our DFT code for the band gap and the permittivities, and pydefect 0.10.1 for the correction", "known_error": "Twenty donors' levels were 0.13 eV from measured ones on average, but the eight deeper than 0.1 eV were 0.3 off and the worst 1.2."}, "notes": ["Charges from +1 to −1 were calculated, in a supercell of 48 atoms whose images lie 10.8 Å apart. There, at one mean-value k-point, away from Γ, VASP relaxed twelve defect structures with PBEsol, and then, with r²SCAN, the best at each charge that the defect held. A relaxation stops, often at its first step in the second functional, once it is predicted to gain under 4 meV more in the first or 8 meV in the second, and that gain is counted. One that runs out of steps may have up to 50 meV left. The size correction (after Kumagai and Oba) uses a static permittivity of 10.5 to 11.1 by axis.", "VASP then ran HSE06 on three of the defect's structures and on the perfect cell, with the atoms held. Those are the states that were stable in r²SCAN or might become so, and the hybrid hasn't tested any other charge. The valence-band top is the perfect cell's highest level, moved by r²SCAN's step from its k-point to the true top, and the gap of 2.3 eV is HSE06's by our DFT code. These values leave out spin–orbit coupling, which hardly changes the ground state's gap.", "Only the nearest neighbours are listed, so longer bonds may be left out.", "The remaining notes are on the crystal's structure and ground state.", "The gap in r²SCAN is typically 20 to 30% too narrow, by our tests."], "structure": {"cell": {"a": 5.827, "c": 11.085}, "sites": [["Mg", "2a", 0, 0, 0], ["Mg", "2c", 0, 0.5, 0.25], ["Sn", "2b", 0, 0, 0.5], ["Ge", "2d", 0, 0.5, 0.75], ["P", "8g", 0.2329, 0.2652, 0.6309]], "relaxed_in": "r²SCAN", "starting_structure": "a calculated one from the Open Quantum Materials Database"}, "values": {"host_band_gap_eV": 2.27, "stable_charges": [1, 0, -1], "transition_levels": [{"charges": "+1/0", "above_valence_band_eV": 0.79, "below_conduction_band_eV": 1.49}, {"charges": "0/-1", "above_valence_band_eV": 1.18, "below_conduction_band_eV": 1.1}]}, "ground_state": {"method": "r²SCAN", "program": "our DFT code", "energy_above_hull_meV_per_atom": 7, "magnetic_order": "none"}, "notes_on_the_results": {"notes": ["As the Fermi level rises through the gap, the defect's charge goes from +1 to 0, then −1. (+1/0) lies 0.79 eV above the valence-band top and 1.49 eV below the conduction-band bottom. (0/−1) lies 1.18 eV above the valence-band top and 1.10 eV below the conduction-band bottom.", "Counting from the valence-band top, the study from r²SCAN's energies, in the same gap, has (+1/0) at 0.75 eV; (0/−1) at 1.17 eV.", "At a charge of +1, it has 1 Ge at 1.95 Å and 2 Mg at 2.10 to 2.13 Å, where P had 1 Ge at 2.34 Å, 1 Sn at 2.52 Å and 2 Mg at 2.53 to 2.56 Å (of which 1 Sn is now 2.85 Å away). At a charge of 0, with one unpaired electron and 49% of the atoms' spin on one Sn, it has 1 Ge at 1.88 Å and 2 Mg at 2.05 Å, where P had 1 Ge at 2.34 Å, 1 Sn at 2.52 Å and 2 Mg at 2.53 to 2.56 Å (of which 1 Sn is now 3.15 Å away), and lies 0.6 Å off the site. At a charge of −1, it has 1 Ge at 1.85 Å and 2 Mg at 2.02 Å, where P had 1 Ge at 2.34 Å, 1 Sn at 2.52 Å and 2 Mg at 2.53 to 2.56 Å (of which 1 Sn is now 3.15 Å away), and lies 0.8 Å off the site."]}, "run_times": {"this_property": ["Our DFT code, r²SCAN single point (8 atoms, 4×4×4 k-mesh): 5 s on 4 vCPUs (Intel Xeon 6975P-C).", "Our DFT code, HSE06 single point with band energies (8 atoms, 4×4×4 k-mesh, bands at 2 k-points): 51 s on 16 vCPUs (AMD EPYC).", "Our DFT code, r²SCAN single point with band energies (8 atoms, 5×5×5 k-mesh, bands at 4 k-points): 8 s on 4 vCPUs (AMD EPYC).", "Our DFT code, r²SCAN DFPT Γ-point phonons, permittivity and Born charges with their ground state (8 atoms, 75 k-points, 7×7×7 k-mesh for the density and further k-points of its own for the field's response): 69 s on 4 vCPUs (AMD EPYC 9R45).", "pydefect, finite-size charge corrections, 12 runs: 2 to 3 s each on 4 vCPUs, summing to 27 s.", "Its runs, timed or not, include those on the perfect crystal, and the semilocal search for the defect's structures."]}}